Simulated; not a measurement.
{"formula": "K2CoO2", "space_group": "P2_1/c", "property": "lattice thermal conductivity", "of": {"temperature_K": 300}, "method": {"name": "the phonons' Boltzmann equation with three-phonon, four-phonon and isotope scattering but none by spins, and wave-like tunnelling between branches, on forces from r²SCAN+U", "program": "The DFT code, phono3py 4.13 and FourPhonon 1.3, with our own scripts for the force constants", "known_error": "In our test of r²SCAN near 300 K on 7 crystals with such strongly damped phonons, it was typically a factor of 1.4 from the measured value, and mostly too low. None of those was a metal or a magnet, or held hydrogen."}, "notes": ["The crystal is taken as perfectly ordered, and any mixing of its elements on one kind of site, as in a solid solution, would usually lower the conductivity, and greatly if their masses differ widely.", "The conductivity is a mean over directions, for the perfect lattice as it is at 0 K, whether or not that survives to this temperature.", "The force constants were fitted to the forces in 70 randomly displaced supercells, with Born charges found by perturbation theory with PBEsol+U, on the crystal as relaxed in that, with a U of 3.32 eV on Co.", "The forces are those of the antiferromagnetic state that was calculated, at 0 K. Heat that the spins carry is left out, and so is their scattering of phonons. That scattering would lower the lattice's part, above all where the spins are disordered. In our test at 300 K, MnF₂, MnO and MnTe, and NiO and Fe₂O₃ with a U, came out at 0.7 to 1.4 times their measured conductivities, but Cr₂O₃ at 3.4 times.", "The strongest bonds set the cubic forces' share, which says little of a loosely held atom.", "The carriers' medians are weighted by the heat that each mode carries, and that of the free path needn't be the product of the other two. These medians follow whichever modes still carry the heat, so more scattering can raise them.", "Branches are counted from the lowest at each wavevector.", "The phonons' mesh has 315 wavevectors, and a listed mode's share of the heat is that of all its equivalent wavevectors together. The modes nearest Γ also stand for the longer waves that the mesh misses, so their shares, and those of the lowest frequencies, depend on the mesh. The four-phonon rates are sampled at random, so the lifetime and share of a mode that is scattered mostly that way can be far off.", "Tunnelling between branches is in the conductivity, and is left out of the shares of the heat and of the medians.", "An element's sites are numbered in the order in which the structure lists them.", "The heat capacity and the diffusivity too are the vibrations' alone.", "Wavevectors q are in the reciprocal axes of the conventional cell.", "The remaining notes are on the crystal's structure and ground state.", "In our tests on oxides, the gap in r²SCAN with a U missed measured ones by 0.5 eV on average, and was about as often too wide as too narrow.", "r²SCAN+U can choose the wrong magnetic order, or give one to a crystal that really has none."], "caution": "Some of these results are doubtful; see the notes after them.", "structure": {"cell": {"a": 6.532, "b": 9.474, "c": 6.896, "beta": 116.74}, "sites": [["K", "4e", 0.2172, 0.0851, 0.3968], ["K", "4e", 0.2508, 0.7375, 0.6392], ["Co", "4e", 0.3025, 0.0677, 0.9045], ["O", "4e", 0.0447, 0.1518, 0.7253], ["O", "4e", 0.4885, 0.0175, 0.1962]], "relaxed_in": "r²SCAN+U (U = 2.3 eV on Co)", "starting_structure": "a calculated one from the Materials Project"}, "values": {"conductivity_W_per_m_K": 1.5, "conductivity_by_axis_W_per_m_K": {"a": 1.4, "b": 1.4, "c": 1.4}, "principal_conductivities_W_per_m_K": [1.3, 1.4, 1.7], "isotopically_pure_conductivity_W_per_m_K": 1.5, "conductivity_in_100_nm_grains_W_per_m_K": 1.3, "conductivity_by_axis_within_one_100_nm_grain_W_per_m_K": {"a": 1.2, "b": 1.3, "c": 1.3}, "frequency_below_which_heat_is_carried_in_100_nm_grains_cm-1": {"50%": 54, "90%": 140}, "percent_of_heat_by_the_lowest_three_branches_in_100_nm_grains": 59, "lattice_thermal_diffusivity_mm2_per_s": 0.77, "isochoric_heat_capacity_MJ_per_m3_K": 1.91, "heat_carriers": {"median_free_path_nm": 7.9, "median_speed_km_per_s": 2.0, "median_lifetime_ps": 3.5, "percent_of_heat_capacity_that_carries_half_the_heat": 1.9}, "frequency_below_which_heat_is_carried_cm-1": {"50%": 51, "90%": 134}, "percent_of_heat_by_frequency_cm-1": {"0 to 20": 9, "20 to 40": 28, "40 to 60": 25, "60 to 80": 15, "80 to 100": 7, "100 to 120": 5, "120 to 140": 3, "140 to 160": 3, "160 to 180": 1, "over 180": 5}, "percent_of_heat_by_branch": {"1": 21, "2": 21, "3": 21, "4": 7, "5": 5, "6": 1, "7 to 60": 24}, "modes_that_carry_the_most_heat": [{"branch": 3, "at": "q = (1/9, 0, 0)", "equivalent_wavevectors": 2, "frequency_cm-1": 28, "speed_km_per_s": 4.4, "lifetime_ps": 15, "percent_of_heat": 2.8}, {"branch": 3, "at": "q = (0, 0, 1/7)", "equivalent_wavevectors": 2, "frequency_cm-1": 34, "speed_km_per_s": 4.4, "lifetime_ps": 11, "percent_of_heat": 2.5}, {"branch": 3, "at": "q = (0, 1/5, 0)", "equivalent_wavevectors": 2, "frequency_cm-1": 30, "speed_km_per_s": 4.2, "lifetime_ps": 11, "percent_of_heat": 2.4}, {"branch": 3, "at": "q = (1/9, 1/5, 0)", "equivalent_wavevectors": 4, "frequency_cm-1": 43, "speed_km_per_s": 4.3, "lifetime_ps": 5.1, "percent_of_heat": 1.8}, {"branch": 2, "at": "q = (1/9, 1/5, 0)", "equivalent_wavevectors": 4, "frequency_cm-1": 19, "speed_km_per_s": 2.1, "lifetime_ps": 17, "percent_of_heat": 1.5}, {"branch": 3, "at": "q = (0, 1/5, 1/7)", "equivalent_wavevectors": 4, "frequency_cm-1": 44, "speed_km_per_s": 4.1, "lifetime_ps": 4.3, "percent_of_heat": 1.4}, {"branch": 1, "at": "q = (0, 1/5, 1/7)", "equivalent_wavevectors": 4, "frequency_cm-1": 22, "speed_km_per_s": 2.3, "lifetime_ps": 14, "percent_of_heat": 1.4}, {"branch": 2, "at": "q = (1/9, 0, −1/7)", "equivalent_wavevectors": 2, "frequency_cm-1": 15, "speed_km_per_s": 2.1, "lifetime_ps": 25, "percent_of_heat": 1.2}], "heat_capacity_weighted_anharmonic_linewidth_percent_of_frequency": 4.5, "cubic_forces_at_classical_thermal_displacements_percent_of_harmonic": 25, "four_phonon_percent_of_heat_carrying_phonons_scattering": 19, "tunnelling_percent_of_conductivity": 23}, "ground_state": {"method": "r²SCAN+U", "program": "dft", "energy_above_hull_meV_per_atom": 7, "magnetic_order": "antiferromagnetic"}, "notes_on_the_results": {"notes": ["The direction of the lowest principal value lies 30° from a.", "The conductivity would be 24% higher without four-phonon scattering, and 1% lower in the relaxation-time approximation.", "Our own correction for the longest sound waves, which phono3py's mesh samples poorly, gives 9% of the conductivity.", "The grains' walls are taken to scatter every phonon. The conductivity in grains includes 0.34 W/(m K) of tunnelling, which was calculated again with the walls' scattering added to the modes' widths. The values by axis within one grain include tunnelling.", "Tunnelling isn't calculated again for the mean values without four-phonon scattering and with one isotope of each element, but is held at 0.34 W/(m K).", "By the fitted force constants, the lowest optical mode at Γ is 54 cm⁻¹, moving the atoms mostly along c, with 50% of its kinetic energy on Co, 36% on K (35% on K1) and 15% on O (13% on O2); and the lowest mode of the waves that double the cell, at q = (0, 1/2, 0), is 31 cm⁻¹, moving the atoms mostly along c, with 46% of its kinetic energy on K (25% on K1 and 21% on K2), 36% on Co and 19% on O (10% on O2). Under 40 cm⁻¹ the fit can be off by tens of cm⁻¹, and can hide a weak instability. A mode can be low because its atoms are heavy, so these shares needn't show which atom is held most loosely.", "At 300 K its phonons are strongly damped. Heat then also shifts their frequencies, which is left out, and can change the value by a third or more.", "A separate calculation of its harmonic spectrum, by frozen waves, found no imaginary mode at its own wavevectors.", "The remaining notes are on the crystal's structure and ground state.", "The lowest calculated mixture of competing phases rests on the fitted energy of Co, with which that metal's compounds are usually off by 0.1 eV for each of its atoms, and seldom by over 0.3. Alloys and other metal-rich compounds of Co are left out in r²SCAN+U, and one of them might lower the mixture."]}, "run_times": {"this_property": ["Drawing of randomly displaced supercells: 2 s on 4 vCPUs (AMD EPYC).", "r²SCAN+U single point, 74 runs (spin-polarised): from 14 s (60 atoms, 2 k-points) to 1.9 min (100 atoms, 6 k-points) on 16 vCPUs (AMD EPYC), summing to 53 min.", "PBEsol+U single point, 4 runs (20 atoms, spin-polarised): from 19 s (20 k-points, light settings) to 34 s (24 k-points) on 4 vCPUs (AMD EPYC), summing to 1.8 min.", "PBEsol+U single point (20 atoms, 96 k-points, spin-polarised): 26 s on 16 vCPUs (AMD EPYC).", "PBEsol+U search for the lowest filling of the orbitals, 2 runs (20 atoms, spin-polarised, light settings): 24 s (10 k-points) and 47 s (8 k-points) on 4 vCPUs (AMD EPYC).", "PBEsol+U relaxation (20 atoms, 24 k-points, spin-polarised, 6 steps): 20 s on 16 vCPUs (AMD EPYC).", "PBEsol+U single point with band energies, 2 runs (20 atoms, 96 k-points, spin-polarised): 30 s (bands at 20 k-points) and 53 s (bands at 77 k-points) on 16 vCPUs (AMD EPYC).", "PBEsol+U DFPT permittivity and Born charges with their ground state (20 atoms, 48 k-points, further k-points of its own for the field's response, spin-polarised): 1.8 min on 16 vCPUs (AMD EPYC).", "phono3py and FourPhonon, phonon Boltzmann transport with three-phonon scattering and randomly sampled four-phonon processes, after a fit of force constants to given forces (20 atoms, 315 three-phonon q-points): 5.6 min on 16 vCPUs (AMD EPYC).", "Together these used 17 vCPU-hours."]}}